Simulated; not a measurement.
{"formula": "LuPd3", "space_group": "Pm-3m", "property": "relaxed structure and ground state", "method": {"name": "LDA", "program": "dft", "in_general": "The crystal is relaxed with density functional theory in a plane-wave PAW code, using LDA, the local density approximation, with spin. DFT starts from a learned potential's guess (PET-MAD or PET-OMat) where that lies near the starting structure, and from the starting structure too where the guess goes far. A few collinear magnetic orders are tried wherever a moment survives, and the relaxation keeps the starting symmetry unless such an order lowers it. All this is at 0 K, for perfectly ordered crystals, without zero-point energy, spin–orbit coupling, a Hubbard U or long-range dispersion forces.", "caveats": ["Its PAW files were made for PBE, and in tests two programs' LDA formation energies typically differed by 0.01 eV per atom, and by 0.02 in oxides."]}, "values": {"volume_Å3_per_atom": 15.69, "density_g_per_cm3": 13.07, "formation_energy_eV_per_atom": -0.921, "band_gap_eV": 0.0, "magnetic_order": "none"}, "structure": {"cell": {"a": 3.974}, "sites": [["Lu", "1a", 0, 0, 0], ["Pd", "3c", 0, 0.5, 0.5]], "relaxed_in": "LDA", "starting_structure": "a measured one from the Crystallography Open Database", "before_relaxation": {"space_group": "Pm-3m", "cell": {"a": 4.029}, "sites": [["Lu", "1a", 0, 0, 0], ["Pd", "3c", 0, 0.5, 0.5]]}}, "measured": ["Measured at an unlisted temperature: a = 4.029 Å (Erdmann and Keller, Journal of Solid State Chemistry 7, 40, 1973; COD 1523562). The relaxed volume is 4.0% smaller."], "notes_on_the_results": {"notes": ["Relaxed LuPd₃: space group Pm-3m, 4 atoms in the primitive cell, 15.69 Å³ per atom, 13.07 g/cm³", "Neighbours: Lu has 12 Pd at 2.81 Å [cuboctahedron]. Pd has 4 Lu at 2.81 Å and 8 Pd at 2.81 Å [cuboctahedron]. The shortest Lu–Lu distance is 3.97 Å.", "Formation energy: −0.921 eV per atom, from hcp Lu (space group P6_3/mmc) and fcc Pd (space group Fm-3m).", "Magnetism: no moments. No lower state came from starting with parallel spins.", "Band gap (LDA): none, so it is a metal. The density of states at the Fermi level, averaged over about 0.1 eV, is 0.62 per eV per atom."]}, "run_times": {"this_calculation": ["LDA single point, 4 runs (4 atoms): from 2 s (500 k-points, light settings) to 4 s (500 k-points, spin-polarised, light settings) on 4 vCPUs (AMD EPYC), summing to 12 s.", "LDA relaxation, 2 runs (4 atoms): 4 s (686 k-points, 5 steps) and 11 s (3,456 k-points, 4 steps) on 4 vCPUs (AMD EPYC).", "LDA single point with band energies (4 atoms, 686 k-points, bands at 140 k-points): 5 s on 4 vCPUs (AMD EPYC).", "Together these used 2.1 vCPU-minutes."]}}